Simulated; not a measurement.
{"formula": "BaLaMg2Sn2", "space_group": "P-3m1", "property": "relaxed structure and formation energy", "method": {"name": "r²SCAN", "program": "dft", "known_error": "On alloys and other crystals with few anions or none in our tests, it missed measured formation enthalpies by 0.05 eV per atom and volumes by 1.5% on average. Its competing phases and elements may have used any of our builds. Put on one zero, their energies agreed within 0.13 meV per atom in nine of ten, but about one magnetic run in fifty ended in another state."}, "notes": ["A learned potential took the relaxation's first steps, and DFT finished it. No distortion of lower symmetry was looked for, except any that an order of spins or orbitals brings, so the crystal may be unstable against one.", "The values with spin–orbit coupling rest on a further run, with no atom moved. All the others leave it out.", "The hull is built from a list of measured and predicted phases of these elements, in the same method. Most of those were relaxed by a learned potential and then loosely by DFT, which in a few left the potential's cell as it was.", "The states at the Fermi level are averaged over about 0.1 eV.", "Our list of phases has no other structure of this formula, so none was compared.", "r²SCAN puts grey tin, the reference for Sn, about 0.1 eV per atom too far below white tin, the metal (against the real difference in Mehl et al., arXiv:2010.07168). So a metal's formation energy can be about 0.1 eV too high for each Sn atom, as our fit to measured intermetallics also finds, with a wide scatter. That changes its energy above the hull only where elemental Sn is a competing phase."], "values": {"formation_energy_eV_per_atom": -0.638, "energy_above_hull_meV_per_atom": 64, "cohesive_energy_eV_per_atom": 3.29, "band_gap_eV": 0.0, "states_at_fermi_level_per_eV_per_atom": 0.51, "unenhanced_sommerfeld_coefficient_mJ_per_K2_per_mol_of_atoms": 1.2, "density_g_per_cm3": 4.98, "volume_Å3_per_atom": 31.26, "magnetic_order": "none", "list_of_orders": [{"order": "parallel spins", "energy_meV_per_magnetic_atom": -12.3}, {"order": "no moments", "energy_meV_per_magnetic_atom": 0}], "formation_energy_with_spin_orbit_eV_per_atom": -0.64, "band_gap_with_spin_orbit_eV": 0.0, "states_at_fermi_level_with_spin_orbit_per_eV_per_atom": 0.51, "dimensions_of_bonding": 3, "is_polar": false, "nearest_neighbours_Å": {"Mg–Sn": 2.9, "La–Mg": 3.36, "Ba–Sn": 3.74}, "neighbours": {"Ba": "6 Sn at 3.74 Å and 6 Mg at 3.90 Å", "La": "6 Mg at 3.36 Å and 6 Sn at 3.49 Å", "Mg": "4 Sn (3 at 2.90 and 1 at 3.65 Å), 3 La at 3.36 Å and 3 Ba at 3.90 Å", "Sn": "4 Mg (3 at 2.90 and 1 at 3.65 Å), 3 La at 3.49 Å and 3 Ba at 3.74 Å"}, "lowest_mixture_of_other_formulas": [{"formula": "BaMgSn", "space_group": "P4/nmm", "share_of_atoms": 0.5, "formation_energy_eV_per_atom": -0.699}, {"formula": "LaMgSn", "space_group": "I4/mmm", "share_of_atoms": 0.5, "formation_energy_eV_per_atom": -0.706, "structure_is_by_analogy": true}], "energy_above_that_mixture_meV_per_atom": 64}, "structure": {"cell": {"a": 5.008, "c": 8.635}, "sites": [["Ba", "1a", 0, 0, 0], ["La", "1b", 0, 0, 0.5], ["Mg", "2d", "1/3", "2/3", 0.3027], ["Sn", "2d", "1/3", "2/3", 0.7255]], "relaxed_in": "r²SCAN", "before_relaxation": {"source": "a calculated one from the Alexandria database", "space_group": "P-3m1", "cell": {"a": 5.071, "c": 8.378}, "sites": [["Ba", "1a", 0, 0, 0], ["La", "1b", 0, 0, 0.5], ["Mg", "2d", "1/3", "2/3", 0.3034], ["Sn", "2d", "1/3", "2/3", 0.7219]]}}, "notes_on_the_results": {"notes": ["The formation energy is relative to bcc Ba, double hcp La, hcp Mg and grey Sn.", "This is the lowest state found from five collinear starts. The list's distances and energies, per La, are from rougher runs with fewer k-points, on the structure relaxed from parallel spins. With the two compared states relaxed and with the full k-points, none of them keeps its moments."]}, "run_times": {"relaxation_and_ground_state": ["The learned potential PET-MAD, first guess at the structure, which DFT may not use (6 atoms): 12 s on 4 vCPUs (AMD EPYC).", "r²SCAN single point, 9 runs: from 5 s (6 atoms, 196 k-points, light settings) to 34 s (6 atoms, 576 k-points, spin-polarised) on 4 vCPUs (AMD EPYC), summing to 2.3 min.", "r²SCAN single point, 2 runs (12 atoms, 96 k-points, spin-polarised, light settings): 10 to 12 s each on 16 vCPUs (AMD EPYC).", "r²SCAN relaxation (6 atoms, 243 k-points, 6 steps): 17 s on 4 vCPUs (AMD EPYC).", "r²SCAN single point with band energies (6 atoms, 288 k-points, bands at 173 k-points): 10 s on 16 vCPUs (AMD EPYC).", "r²SCAN single point with density of states (6 atoms, 144 k-points, 1,152-point k-mesh for the density of states): 14 s on 4 vCPUs (AMD EPYC).", "r²SCAN+SOC single point with density of states (6 atoms, 144 k-points, 1,152-point k-mesh for the density of states): 19 s on 16 vCPUs (AMD EPYC).", "Together these used 26 vCPU-minutes."]}}